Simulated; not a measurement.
{"material": "amorphous Ho₀.₇Ga₀.₃O₁.₅ on 4H-SiC", "family": "amorphous insulators on GaN and silicon carbide", "design": {"channel": "4H-SiC", "host": "Ho", "guest": "Ga", "share": 0.3, "nitrogen": 0}, "what": "one cell of amorphous Ho₀.₇Ga₀.₃O₁.₅", "formula": "Ga12Ho28O60", "method": "Quenched from the melt with the learned potential PET-MAD, which also gave the vibrations, and relaxed with its cell in r²SCAN (our DFT code). The gap with vibrations is from one snapshot, so its difference from the gap at rest is noisy. A gap is at Γ. It passes over one filled level for every 20 anions, and up to as many empty ones that are spread over fewer than ten atoms. The optical permittivity is from r²SCAN in VASP.", "check_against_measurements": {"summary": "Barriers for holes were compared with 18 photoemission values from three groups, mostly of simple oxides on GaN. A change of insulator within one group's values was 0.63 eV off, against 1.03 eV for predicting no change, but among the metal oxides alone it was hardly better than predicting no change. Barriers for electrons failed the same check (1.6 eV off, no better than no change), and oxynitrides, the interface's own dipole and the other properties are unchecked.", "properties": {"barrier for holes": {"bar": "missed, with an error in a change of 0.63 eV, where 0.5 was allowed and predicting no change gives 1.03", "least_change_taken_as_resolved": "0.65 eV"}}, "failed": {"barrier for electrons": "an error in a change of 1.63 eV, against a bar of 0.50 and 1.60 for predicting no change"}}, "known_limit": "Against 12 measured cases on GaN and SiC, ten of this method's conduction edges were within about 0.8 eV, as often high as low. MgO's was about 3 eV too low, and that of an oxide of Al and Ti 1.5 eV too high. So a change in the barrier for electrons between insulators was no better than predicting none. Where our DFT code holds a lanthanide's 4f shell in the core, it uses pslibrary's PAW files with an added f projector. That projector was set by agreement with VASP, so a repeat in VASP isn't wholly independent.", "caveats": ["The learned potential treated Ho as Y. DFT has Ho with its 4f shell in the core, so the edges leave out any 4f levels.", "By our own rule, a cell is partly crystallised if its cations' strongest Bragg peak is over half a perfect crystal's. Glassy ones have 0.15 to 0.4 of it, and some lie between.", "The hybrid's gaps of these glasses can miss those of real films by about 2 eV either way. Silica's is 9.9 eV against a measured 8.9 (Afanas'ev and Stesmans, 2000), and MgO's barriers on GaN are 2.3 eV for holes and 0.1 for electrons, against a measured 1.2 and 2.8 (Supardan and colleagues, 2019)."], "quench_ps": 13.8, "partly_crystallised": false, "density_g_cm3": 7.738, "optical_permittivity_zz": 3.725, "gap_ev": {"r2scan": 3.803, "hse06": 4.834, "dielectric_dependent_pbe0": 5.74, "dielectric_dependent_pbe0_with_vibrations": 5.516}, "cations": {"Ga": {"anions_around": 4.083, "median_bond_angstrom": 1.852}, "Ho": {"anions_around": 6.714, "median_bond_angstrom": 2.304}}, "largest_force_left_ev_angstrom": 0.016, "structure_from_learned_potential": {"lattice_angstrom": [[11.217, 0.0, 0.0], [0.0, 11.217, 0.0], [0.0, 0.0, 11.217]], "sites_fractional": [["O", 0.783, 0.7191, 0.6767], ["Ho", 0.536, 0.1025, 0.3361], ["O", 0.4595, 0.0553, 0.5171], ["O", 0.2961, 0.4044, 0.8895], ["Ho", 0.0577, 0.3842, 0.2777], ["Ho", 0.9479, 0.7391, 0.2788], ["O", 0.6762, 0.1572, 0.6793], ["Ho", 0.0836, 0.8947, 0.0213], ["O", 0.5448, 0.5141, 0.3009], ["O", 0.2101, 0.3305, 0.3739], ["Ga", 0.5892, 0.039, 0.6118], ["O", 0.4605, 0.2908, 0.4033], ["Ho", 0.1563, 0.6977, 0.7782], ["O", 0.8657, 0.1159, 0.1835], ["O", 0.9938, 0.777, 0.867], ["Ga", 0.6013, 0.3734, 0.3677], ["Ga", 0.806, 0.2222, 0.3053], ["Ho", 0.3853, 0.8355, 0.6171], ["O", 0.5081, 0.907, 0.3006], ["Ho", 0.2856, 0.1882, 0.4895], ["O", 0.7296, 0.1337, 0.421], ["O", 0.969, 0.0298, 0.92], ["Ho", 0.7741, 0.9788, 0.0662], ["Ga", 0.5274, 0.9091, 0.1374], ["O", 0.6517, 0.2697, 0.2492], ["O", 0.0959, 0.0425, 0.1588], ["O", 0.561, 0.7451, 0.5733], ["O", 0.9564, 0.3805, 0.0984], ["O", 0.7577, 0.8882, 0.883], ["Ho", 0.3523, 0.4272, 0.2796], ["Ho", 0.6229, 0.7871, 0.7883], ["O", 0.1536, 0.2808, 0.105], ["Ga", 0.9933, 0.0555, 0.2806], ["O", 0.4509, 0.5211, 0.0292], ["O", 0.2721, 0.8387, 0.4621], ["O", 0.913, 0.8462, 0.1123], ["O", 0.2006, 0.0358, 0.9496], ["O", 0.0875, 0.2769, 0.858], ["O", 0.3974, 0.7122, 0.1793], ["Ho", 0.3641, 0.9743, 0.8647], ["Ho", 0.1171, 0.4567, 0.9808], ["Ga", 0.7188, 0.7896, 0.5328], ["Ga", 0.8276, 0.4622, 0.1538], ["O", 0.0417, 0.7201, 0.6167], ["O", 0.5031, 0.5002, 0.705], ["O", 0.7625, 0.4016, 0.7712], ["Ho", 0.8087, 0.0627, 0.796], ["O", 0.4305, 0.7743, 0.8355], ["Ho", 0.6277, 0.2379, 0.0539], ["Ho", 0.1735, 0.5102, 0.5527], ["O", 0.309, 0.6484, 0.6575], ["O", 0.9309, 0.1853, 0.6966], ["O", 0.9826, 0.4331, 0.5592], ["O", 0.1499, 0.7811, 0.1837], ["O", 0.2996, 0.1465, 0.7616], ["O", 0.3235, 0.0796, 0.3045], ["O", 0.6084, 0.0579, 0.1365], ["Ho", 0.602, 0.3344, 0.7011], ["Ga", 0.2436, 0.2995, 0.7748], ["O", 0.5358, 0.2996, 0.8891], ["O", 0.7745, 0.1557, 0.9615], ["O", 0.9768, 0.9286, 0.3828], ["Ga", 0.9238, 0.7919, 0.7137], ["O", 0.8381, 0.3939, 0.3088], ["O", 0.8006, 0.7138, 0.4172], ["Ho", 0.995, 0.1898, 0.0301], ["O", 0.4228, 0.273, 0.1195], ["Ga", 0.2512, 0.6602, 0.1246], ["Ho", 0.2758, 0.1323, 0.1231], ["O", 0.3251, 0.5422, 0.4314], ["Ho", 0.5768, 0.6233, 0.1341], ["O", 0.6991, 0.4283, 0.0552], ["O", 0.9701, 0.1959, 0.3691], ["O", 0.1135, 0.5079, 0.7667], ["Ho", 0.9576, 0.3822, 0.7397], ["O", 0.0091, 0.5686, 0.3514], ["O", 0.8142, 0.6241, 0.1624], ["Ho", 0.8477, 0.5233, 0.4647], ["O", 0.1996, 0.5079, 0.1657], ["Ho", 0.4875, 0.5665, 0.5249], ["O", 0.1279, 0.0827, 0.5557], ["O", 0.5196, 0.9548, 0.736], ["O", 0.9525, 0.9491, 0.671], ["O", 0.2523, 0.3445, 0.6197], ["O", 0.2164, 0.6501, 0.9613], ["Ho", 0.4037, 0.5847, 0.8436], ["Ho", 0.3177, 0.8748, 0.2827], ["Ho", 0.8386, 0.7145, 0.9811], ["Ga", 0.7463, 0.488, 0.9051], ["O", 0.6582, 0.4351, 0.5105], ["Ga", 0.4213, 0.3661, 0.9863], ["O", 0.6622, 0.6314, 0.9136], ["O", 0.7263, 0.9464, 0.5781], ["O", 0.3875, 0.9574, 0.0663], ["O", 0.9068, 0.5338, 0.9197], ["Ho", 0.1039, 0.0768, 0.7641], ["Ho", 0.8909, 0.0928, 0.5297], ["O", 0.2236, 0.8964, 0.7262], ["Ho", 0.1054, 0.8916, 0.5349], ["O", 0.6464, 0.8099, 0.0894]]}, "structure_after_r2scan": {"lattice_angstrom": [[11.18, 0.001, 0.28], [0.001, 11.087, -0.024], [0.28, -0.024, 11.113]], "sites_fractional": [["O", 0.7841, 0.7154, 0.6778], ["Ho", 0.5316, 0.1012, 0.333], ["O", 0.4645, 0.0499, 0.5184], ["O", 0.2964, 0.4042, 0.8915], ["Ho", 0.0556, 0.3799, 0.2762], ["Ho", 0.9494, 0.7343, 0.2773], ["O", 0.6959, 0.1583, 0.6683], ["Ho", 0.0856, 0.8914, 0.0191], ["O", 0.5409, 0.5137, 0.2938], ["O", 0.2022, 0.3394, 0.3834], ["Ga", 0.5996, 0.0431, 0.6043], ["O", 0.453, 0.2907, 0.4003], ["Ho", 0.1571, 0.6964, 0.7711], ["O", 0.8704, 0.112, 0.1861], ["O", 0.9932, 0.7748, 0.8666], ["Ga", 0.5952, 0.3761, 0.3658], ["Ga", 0.8023, 0.2187, 0.3071], ["Ho", 0.3898, 0.8491, 0.6106], ["O", 0.5008, 0.906, 0.2954], ["Ho", 0.2852, 0.1915, 0.4906], ["O", 0.7204, 0.1262, 0.4217], ["O", 0.968, 0.0245, 0.9243], ["Ho", 0.7804, 0.9807, 0.0673], ["Ga", 0.5275, 0.9092, 0.1304], ["O", 0.6515, 0.267, 0.2497], ["O", 0.1012, 0.0354, 0.1629], ["O", 0.5611, 0.7435, 0.578], ["O", 0.9576, 0.3765, 0.0951], ["O", 0.7579, 0.8911, 0.8828], ["Ho", 0.3496, 0.4296, 0.28], ["Ho", 0.6229, 0.7937, 0.7889], ["O", 0.1547, 0.2794, 0.112], ["Ga", 0.9922, 0.0512, 0.285], ["O", 0.4488, 0.5212, 0.0272], ["O", 0.2758, 0.8428, 0.4625], ["O", 0.9148, 0.8457, 0.1127], ["O", 0.1978, 0.0467, 0.9515], ["O", 0.0889, 0.278, 0.8602], ["O", 0.3953, 0.7156, 0.1704], ["Ho", 0.3637, 0.9789, 0.8623], ["Ho", 0.1159, 0.4565, 0.9795], ["Ga", 0.7209, 0.7827, 0.5341], ["Ga", 0.8264, 0.4594, 0.1516], ["O", 0.0463, 0.7187, 0.6152], ["O", 0.4996, 0.4954, 0.7141], ["O", 0.7597, 0.4033, 0.7668], ["Ho", 0.8127, 0.0675, 0.8025], ["O", 0.4328, 0.7827, 0.8443], ["Ho", 0.6268, 0.2408, 0.0552], ["Ho", 0.1656, 0.5023, 0.5445], ["O", 0.3219, 0.6553, 0.6587], ["O", 0.938, 0.1861, 0.7011], ["O", 0.9764, 0.4311, 0.5632], ["O", 0.1471, 0.7797, 0.1849], ["O", 0.2997, 0.1477, 0.7507], ["O", 0.322, 0.0817, 0.3071], ["O", 0.6092, 0.0589, 0.1341], ["Ho", 0.6042, 0.3334, 0.6996], ["Ga", 0.2459, 0.3036, 0.7723], ["O", 0.5376, 0.2895, 0.888], ["O", 0.7812, 0.1622, 0.9668], ["O", 0.9751, 0.9233, 0.3879], ["Ga", 0.9229, 0.7906, 0.7157], ["O", 0.836, 0.3911, 0.3091], ["O", 0.8021, 0.7047, 0.4157], ["Ho", 0.0062, 0.1852, 0.0318], ["O", 0.4214, 0.2745, 0.121], ["Ga", 0.2502, 0.659, 0.1217], ["Ho", 0.2776, 0.1318, 0.1255], ["O", 0.3224, 0.548, 0.4299], ["Ho", 0.5735, 0.6228, 0.1298], ["O", 0.695, 0.433, 0.0577], ["O", 0.9639, 0.1932, 0.3748], ["O", 0.1171, 0.5047, 0.7625], ["Ho", 0.9568, 0.3825, 0.7459], ["O", 0.0076, 0.5625, 0.3508], ["O", 0.8237, 0.6227, 0.1613], ["Ho", 0.844, 0.5172, 0.467], ["O", 0.1996, 0.5051, 0.1633], ["Ho", 0.474, 0.5673, 0.538], ["O", 0.1324, 0.0811, 0.5567], ["O", 0.5252, 0.9641, 0.7358], ["O", 0.9524, 0.9498, 0.6731], ["O", 0.2602, 0.35, 0.6165], ["O", 0.2123, 0.6511, 0.9575], ["Ho", 0.4001, 0.5931, 0.8493], ["Ho", 0.3131, 0.8765, 0.2792], ["Ho", 0.8355, 0.716, 0.9831], ["Ga", 0.7426, 0.4913, 0.9027], ["O", 0.6499, 0.4341, 0.5095], ["Ga", 0.4206, 0.3647, 0.9837], ["O", 0.6603, 0.6363, 0.916], ["O", 0.7319, 0.9406, 0.5763], ["O", 0.3893, 0.9625, 0.0622], ["O", 0.9038, 0.532, 0.9154], ["Ho", 0.1062, 0.0765, 0.7617], ["Ho", 0.8797, 0.0935, 0.5366], ["O", 0.2259, 0.8969, 0.7316], ["Ho", 0.1033, 0.8926, 0.5313], ["O", 0.6532, 0.8089, 0.0925]]}, "run_times": ["r²SCAN and HSE06 on the channel's crystal in our DFT code (8 atoms): 8 s on 16 vCPUs (Intel Xeon).", "melt, quench and vibrations of the glass with PET-MAD, 6 runs (100 atoms): 2,254 to 2,942 s each on 4 vCPUs (AMD EPYC).", "r²SCAN relaxation of the glass in our DFT code, 6 runs (100 atoms): 134 to 312 s each on 16 vCPUs (AMD EPYC, Intel Xeon).", "levels of the glass in our DFT code, once with HSE06 and twice with dielectric-dependent PBE0, 6 runs (100 atoms): 242 to 301 s each on 16 vCPUs (AMD EPYC).", "melt and quench of the insulator on the channel with PET-MAD, 10 runs (280 atoms): 813 to 2,110 s each on 16 vCPUs (AMD EPYC, Intel Xeon).", "r²SCAN relaxation of the stack in our DFT code, 10 runs (376 atoms): 216 to 503 s each on 16 vCPUs (AMD EPYC, Intel Xeon)."]}